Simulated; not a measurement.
{"formula": "La3Ir7Ga2", "space_group": "R-3m", "property": "relaxed structure and formation energy", "method": {"name": "r²SCAN", "program": "dft", "known_error": "On alloys and other crystals with few anions or none in our tests, it missed measured formation enthalpies by 0.05 eV per atom and volumes by 1.5% on average. Its competing phases and elements may have used any of our builds. Put on one zero, their energies agreed within 0.13 meV per atom in nine of ten, but about one magnetic run in fifty ended in another state."}, "notes": ["A learned potential took the relaxation's first steps, and DFT finished it. No distortion of lower symmetry was looked for, except any that an order of spins or orbitals brings, so the crystal may be unstable against one.", "The values with spin–orbit coupling rest on a further run, with no atom moved. All the others leave it out.", "The hull is built from a list of measured and predicted phases of these elements, in the same method. Most of those were relaxed by a learned potential and then loosely by DFT, which in a few left the potential's cell as it was.", "In our tests the cohesive energies of 22 transition metals missed by 0.4 eV per atom on average, and a compound carries its elements' errors in proportion.", "The states at the Fermi level are averaged over about 0.1 eV.", "A label such as La1 counts that element's sites, in the structure's order.", "The formation energy is relative to double hcp La, fcc Ir and α-Ga.", "Our list of phases has no other structure of this formula, so none was compared."], "values": {"formation_energy_eV_per_atom": -0.769, "energy_above_hull_meV_per_atom": 0, "cohesive_energy_eV_per_atom": 6.38, "band_gap_eV": 0.0, "states_at_fermi_level_per_eV_per_atom": 0.59, "unenhanced_sommerfeld_coefficient_mJ_per_K2_per_mol_of_atoms": 1.39, "density_g_per_cm3": 14.36, "volume_Å3_per_atom": 18.33, "magnetic_order": "none", "formation_energy_with_spin_orbit_eV_per_atom": -0.762, "band_gap_with_spin_orbit_eV": 0.0, "states_at_fermi_level_with_spin_orbit_per_eV_per_atom": 0.6, "dimensions_of_bonding": 3, "is_polar": false, "nearest_neighbours_Å": {"Ir–Ga": 2.53, "Ir–Ir": 2.68, "La–Ir": 3.15, "La–Ga": 3.2}, "neighbours": {"La1": "6 Ga at 3.20 Å, 12 Ir at 3.42 Å and 2 La at 3.48 Å", "La2": "12 Ir (6 at 3.15, 3 at 3.19 and 3 at 3.27 Å) and 4 La (3 at 3.45 and 1 at 3.48 Å)", "Ir1": "6 Ir at 2.68 Å and 6 La at 3.27 Å [icosahedron]", "Ir2": "2 Ga at 2.53 and 2.59 Å, 5 Ir (1 at 2.68, 2 at 2.74 and 2 at 2.81 Å) and 5 La (2 at 3.15, 1 at 3.19 and 2 at 3.42 Å) [icosahedron]", "Ga": "6 Ir (3 at 2.53 and 3 at 2.59 Å), 3 La at 3.20 Å and 3 Ga at 3.20 Å"}, "lowest_mixture_of_other_formulas": [{"formula": "La2Ir5Ga2", "space_group": "R-3m", "share_of_atoms": 0.75, "formation_energy_eV_per_atom": -0.763, "structure_is_by_analogy": true}, {"formula": "LaIr2", "space_group": "Fd-3m", "share_of_atoms": 0.25, "formation_energy_eV_per_atom": -0.781, "structure_is_from": "the Materials Project"}], "energy_above_that_mixture_meV_per_atom": -1}, "structure": {"cell": {"a": 5.549, "c": 24.749}, "sites": [["La", "3a", 0, 0, 0], ["La", "6c", 0, 0, 0.1406], ["Ir", "3b", 0, 0, 0.5], ["Ir", "18h", 0.1646, 0.8354, 0.2527], ["Ga", "6c", 0, 0, 0.3353]], "relaxed_in": "r²SCAN", "before_relaxation": {"source": "a calculated one from the Alexandria database", "space_group": "R-3m", "cell": {"a": 5.575, "c": 24.972}, "sites": [["La", "3a", 0, 0, 0], ["La", "6c", 0, 0, 0.1406], ["Ir", "3b", 0, 0, 0.5], ["Ir", "18h", 0.1645, 0.8355, 0.2522], ["Ga", "6c", 0, 0, 0.3352]]}}, "notes_on_the_results": {"notes": ["The relaxed crystal is itself among the listed phases, one from Alexandria.", "No lower state came from starting with parallel spins."]}, "run_times": {"relaxation_and_ground_state": ["The learned potential PET-MAD, first guess at the structure, which DFT may not use (12 atoms): 16 s on 4 vCPUs (AMD EPYC).", "r²SCAN single point, 5 runs (12 atoms): from 11 s (49 k-points, spin-polarised) to 25 s (450 k-points) on 4 vCPUs (AMD EPYC), summing to 91 s.", "r²SCAN relaxation (12 atoms, 196 k-points, 5 steps): 7 s on 16 vCPUs (Intel Xeon).", "r²SCAN single point with band energies (12 atoms, 196 k-points, bands at 150 k-points): 14 s on 16 vCPUs (AMD EPYC).", "r²SCAN single point with density of states (12 atoms, 108 k-points, 864-point k-mesh for the density of states): 10 s on 16 vCPUs (AMD EPYC).", "r²SCAN+SOC single point with density of states (12 atoms, 108 k-points, 864-point k-mesh for the density of states): 34 s on 16 vCPUs (AMD EPYC).", "Together these used 24 vCPU-minutes."]}}